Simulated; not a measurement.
{"series": "A film of tetragonal (P4mm) KNbO₃ (001), 17 cation planes thick, at the polar bulk's lattice, between Au(001) electrodes", "what_changes": "the film's endings", "about": "These values are gathered from the members' own records, and the series may have further members that aren't given here. A pair of members is compared in the methods that have both. The methods disagree on it if two put it in opposite orders, each by more than any stated margin, and it's otherwise too close to tell if one is within that margin. Signs are counted likewise. A percentage is null where the mean size is within the margin. Agreement between methods doesn't show that they're right.", "quantities": [{"quantity": "the upward polarisation in the film's middle, as a share of the bulk's at the same strain, after relaxing from the upward state", "methods_and_checks": ["Each is a shorted, periodic stack at 0 K, relaxed in r²SCAN+rVV10 in VASP from one domain, with interfaces that the learned potential PET-MAD proposed. The other methods are single points on that structure. The electrodes are strained onto the film, by amounts and in cells that can differ between members. An alloy is one ordered arrangement. A stack with an electrode of pure Fe, Co or Ni has collinear spin, and any other has no spin, even if it's magnetic. The barriers' changes on switching also miss our mark. Eight are a mean of 0.7 eV (130%) from measured ones, which is worse than guessing no change. SrRuO₃'s screening length on BaTiO₃ is 2.1 and 3.4 times two measured ones. An electrode twice as thick moved two stacks' changes by 0.05 eV (14 and 10%). Faces of nearly the same energy can have very different barriers, and the search can miss a lower one. Between HfO₂, Hf₀.₅Zr₀.₅O₂ and ZrO₂ on one electrode, beyond the usual shift between those films, 30% of the barriers differed by over 0.25 eV (14% of their mean), and the worst by 2.5 eV, which can reverse the change on switching. So such a difference may come from the face that was found, and not from the film or electrode."], "members": [{"member": "ending in KO", "note": "It has doubts on the k-mesh and carriers that may spill into the film in r²SCAN+rVV10.", "r²SCAN+rVV10": 0.85}, {"member": "ending in NbO₂", "note": "Polarised upwards: Its polar displacements reverse part of the way across, and point inwards on both sides, so its polarisation and field are only means over two opposed domains. It has doubts on the k-mesh and a rough line-up. ", "r²SCAN+rVV10": 0.38}]}]}